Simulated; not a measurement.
{"material": "GaN with Gd on 8.33% of the cation sites, as a (0001) film at -2% biaxial strain", "series": ["GaN with 4 X on cation sites, in a cell of 48 formula units, as a film at -2% strain: the element X changes", "GaN with 4 Gd on cation sites, in a cell of 48 formula units, as a film: the strain changes", "GaN with n Gd on cation sites, in a cell of 48 formula units, as a film at -2% strain: the number n changes"], "method": "Plane-wave PAW DFT in our DFT code, with static nuclei, in a neutral periodic cell of 48 formula units, Ga44Gd4N48. Structures were searched with the learned potential PET-MAD, which also proposed the steps, and relaxed on r²SCAN+rVV10's forces at the k-point (¼, ¼, ¼). Values in r²SCAN, PBEsol and LDA are each relaxed again in that functional, on its own lattice, and HSE06's are single points on the r²SCAN+rVV10 structures. Energies, gaps and charges are taken on four k-points that include Γ, after a search for lower electronic states, which also tries spin in the main method, and in the others if the gap is narrow. A gap is between the last filled and the first empty level there, a defect's included. The smooth cutoff is centred at 570 eV, or 510 eV in HSE06. The film is a bulk cell with no surfaces, whose plane is held at this strain from the same composition's stress-free wurtzite phase (positive is tensile). Its height is free. The cations are in one fixed quasi-random arrangement. The 4f shell of Gd is held in the core. Coordinations are Hoppe's effective ones, with their weighted bond lengths. The layered structure is the wurtzite's own cell, relaxed with each column's mean buckling held at zero, so it needn't be a minimum. Two cells' levels are lined up by the mean electrostatic potential at their N atoms. There is no vibrational, surface or interface energy.", "known_errors": ["The checks against measurements give mean differences, for r²SCAN+rVV10 unless another method is named. Our marks were set beforehand. A value's is in brackets, and changes between compositions or stresses have to be within 50% of their size, with 80% going the right way.", "The lattice constant a, against AlScN and GaScN films: 0.8% off on 13 values (mark 1%); the changes are 31% off; 9 of 9 go the right way. This met our marks.", "The ratio c/a, against AlScN, AlBN, GaScN and ZnMgO films: 0.9% off on 20 values (mark 1.5%); the changes are 33% off; 12 of 12 go the right way. This met our marks.", "The HSE06 gap, against AlScN, AlBN, AlYN and ZnMgO films: 12% off on 13 values (mark 10%); the changes are 39% off; 7 of 8 go the right way. This missed our marks.", "The dopant's share past which rock salt is lower than wurtzite, against where it first appears in films: 33% off on 4 values (mark 25%). This missed our marks. It's 49% against 35 to 40% in AlScN, 37% against 58% in ZnMgO, and 19% against 30% in AlCrN.", "Other dopants weren't checked, nor the effects of vacancies or strain.", "VASP's r²SCAN+rVV10 differs by 1% on 7 energies (of 339 meV per formula unit on average).", "In undoped crystals, on 33 energies (of 350 meV per formula unit on average), the differences from the RPA are 3% for r²SCAN+rVV10, 5% for r²SCAN, 9% for PBEsol, 6% for LDA and 4% for HSE06.", "A doped cell's stress-free phases are searched twice, the second time harder. So a lower form may remain.", "Another quasi-random arrangement of the dopants changed 36 energies between phases by 5% on average, and 27 meV per formula unit at most."], "energy_over_the_wurtzite_phase_meV_per_formula_unit": {"layered hexagonal (held flat)": {"r²SCAN+rVV10": 593.9, "r²SCAN": 570.5, "PBEsol": 559.6, "LDA": 593.1, "HSE06": 575.9, "methods_agree_on_the_sign": "yes"}}, "lowest_of_these": {"r²SCAN+rVV10": "wurtzite", "r²SCAN": "wurtzite", "PBEsol": "wurtzite", "LDA": "wurtzite", "HSE06": "wurtzite"}, "changes": {"from": "GaN with Gd on 8.33% of the cation sites, as a (0001) film at 0% biaxial strain", "the layered hexagonal (held flat) phase's energy over the wurtzite phase's, in meV per formula unit": {"r²SCAN+rVV10": 80.6, "r²SCAN": 66.9, "PBEsol": 73.9, "LDA": 81.9, "HSE06": 64.7, "methods_agree_on_the_sign": "yes"}, "the wurtzite phase's gap, in eV": {"r²SCAN+rVV10": 0.11, "r²SCAN": 0.11, "PBEsol": 0.1, "LDA": 0.1, "HSE06": 0.11, "methods_agree_on_the_sign": "yes"}, "the wurtzite phase's last filled and first empty levels, in eV": {"HSE06": [0.01, 0.12]}}, "phases": {"wurtzite": {"search": "PET-MAD relaxed 17 starts, of which 17 kept this phase, and r²SCAN+rVV10 refined 1.", "r²SCAN+rVV10": {"a_A": 3.17, "c_A": 5.289, "c_over_a": 1.668, "mean_u": 0.373, "least_and_most_buckling_of_a_column_A": [0.53, 0.73], "volume_per_cation_site_A3": 23.02, "by_element": {"Ga": {"coordination": 4.0, "bond_A": 1.935, "bader_charge_e": 1.66}, "Gd": {"coordination": 4.0, "bond_A": 2.208, "bader_charge_e": 1.89}, "N": {"coordination": 3.8, "bond_A": 1.943, "bader_charge_e": -1.68}}, "mean_stress_in_the_plane_GPa": -8.1}, "r²SCAN": {"a_A": 3.177, "c_A": 5.299}, "PBEsol": {"a_A": 3.174, "c_A": 5.297}, "LDA": {"a_A": 3.145, "c_A": 5.251}, "gap_eV": {"r²SCAN+rVV10": 2.4, "r²SCAN": 2.4, "PBEsol": 1.93, "LDA": 2.14, "HSE06": 3.29}}, "layered hexagonal (held flat)": {"r²SCAN+rVV10": {"a_A": 3.17, "c_A": 5.65, "c_over_a": 1.782, "mean_u": 0.5, "least_and_most_buckling_of_a_column_A": [0.0, 0.0], "volume_per_cation_site_A3": 24.59, "by_element": {"Ga": {"coordination": 3.2, "bond_A": 1.851, "bader_charge_e": 1.65}, "Gd": {"coordination": 4.2, "bond_A": 2.236, "bader_charge_e": 1.95}, "N": {"coordination": 3.0, "bond_A": 1.854, "bader_charge_e": -1.67}}, "mean_stress_in_the_plane_GPa": -16.6}, "r²SCAN": {"a_A": 3.177, "c_A": 5.746}, "PBEsol": {"a_A": 3.174, "c_A": 5.668}, "LDA": {"a_A": 3.145, "c_A": 5.596}, "gap_eV": {"r²SCAN+rVV10": 2.08, "r²SCAN": 2.04, "PBEsol": 1.63, "LDA": 1.81, "HSE06": 2.93}, "last_filled_and_first_empty_levels'_shifts_from_the_wurtzite_phase_eV": {"HSE06": [-0.03, -0.39]}}}, "r²SCAN+rVV10_structure_of_the_wurtzite_phase": {"cell_A": [[9.511, 0.0, 0.0], [0.0, 10.982, 0.0], [0.0, 0.0, 10.577]], "fractional_positions": {"Ga": "0.9984 0.0025 0.0001; 0.1645 0.2507 0.9985; 0.0017 0.1676 0.2500; 0.1588 0.4156 0.2460; 0.9946 0.9995 0.4994; 0.1596 0.2516 0.4992; 0.9994 0.1670 0.7488; 0.1628 0.4175 0.7548; 0.9975 0.5009 0.9997; 0.1637 0.7496 0.0006; 0.0021 0.6674 0.2494; 0.1608 0.9161 0.2447; 0.9933 0.4984 0.5007; 0.1588 0.7539 0.4989; 0.0012 0.6647 0.7496; 0.1607 0.9148 0.7572; 0.3319 0.0004 0.0007; 0.5005 0.2465 0.0069; 0.3288 0.1717 0.2458; 0.5061 0.4089 0.2461; 0.5071 0.2452 0.4922; 0.3296 0.1607 0.7540; 0.3297 0.5028 0.0107; 0.4965 0.7521 0.9938; 0.3287 0.6775 0.2471; 0.5005 0.9211 0.2424; 0.5052 0.7540 0.5077; 0.3275 0.6709 0.7536; 0.5015 0.9167 0.7565; 0.6687 0.0012 0.9988; 0.8334 0.2494 0.9991; 0.6705 0.1638 0.2493; 0.8367 0.4110 0.2506; 0.6753 0.9966 0.4979; 0.8337 0.2486 0.4988; 0.6683 0.1583 0.7464; 0.8393 0.4149 0.7510; 0.6698 0.4984 0.0029; 0.8376 0.7532 0.9953; 0.8390 0.9212 0.2485; 0.6773 0.4973 0.5048; 0.8367 0.7505 0.5071; 0.6714 0.6696 0.7502; 0.8364 0.9175 0.7504", "Gd": "0.3361 0.0003 0.4985; 0.5018 0.4074 0.7573; 0.3312 0.5027 0.4849; 0.6655 0.6718 0.2536", "N": "0.0007 0.0056 0.1835; 0.1637 0.2520 0.1816; 0.9980 0.1636 0.4362; 0.1398 0.4079 0.4262; 0.0006 0.0016 0.6858; 0.1672 0.2505 0.6872; 0.9994 0.1674 0.9338; 0.1655 0.4179 0.9410; 0.9964 0.5021 0.1839; 0.1627 0.7503 0.1835; 0.9974 0.6633 0.4365; 0.1447 0.9117 0.4262; 0.0008 0.4988 0.6864; 0.1629 0.7527 0.6856; 0.0004 0.6655 0.9337; 0.1635 0.9164 0.9418; 0.3294 0.0036 0.1896; 0.5017 0.2427 0.1886; 0.3301 0.1900 0.4260; 0.5267 0.4074 0.4311; 0.3291 0.9936 0.7094; 0.4979 0.2211 0.6732; 0.3327 0.1686 0.9392; 0.4964 0.4166 0.9659; 0.3330 0.5025 0.2011; 0.4804 0.7622 0.1723; 0.3340 0.6971 0.4295; 0.5258 0.9080 0.4239; 0.3178 0.5086 0.6944; 0.4986 0.7506 0.6934; 0.3298 0.6668 0.9383; 0.5013 0.9199 0.9393; 0.6705 0.9999 0.1828; 0.8358 0.2468 0.1849; 0.6726 0.1607 0.4336; 0.8347 0.4131 0.4354; 0.6689 0.9933 0.6846; 0.8318 0.2488 0.6852; 0.6659 0.1679 0.9335; 0.8337 0.4150 0.9353; 0.6722 0.4836 0.1826; 0.8534 0.7618 0.1767; 0.6689 0.6649 0.4634; 0.8358 0.9126 0.4347; 0.6857 0.5068 0.6864; 0.8385 0.7527 0.6912; 0.6673 0.6669 0.9393; 0.8340 0.9195 0.9340"}}, "run_times": ["one phase's search with PET-MAD, and its r²SCAN+rVV10 relaxations in our DFT code (96 atoms): 164 s on 4 vCPUs (AMD EPYC).", "one phase's search with PET-MAD, and its r²SCAN+rVV10 relaxations in our DFT code (96 atoms): 156 s on 8 vCPUs (AMD EPYC).", "one phase's r²SCAN+rVV10 relaxations in our DFT code as a clamped film, with starts and steps from PET-MAD (96 atoms): 108 s on 8 vCPUs (AMD EPYC).", "one route's r²SCAN+rVV10 relaxations and elastic bands in our DFT code, with starts and steps from PET-MAD (96 atoms): 1,701 s on 8 vCPUs (Intel Xeon).", "r²SCAN+rVV10 single points in our DFT code, with a search for lower electronic states and Bader charges (96 atoms): 800 s on 8 vCPUs (Intel Xeon).", "the phases, bands and saddle relaxed again in r²SCAN, in our DFT code, with steps from PET-MAD (96 atoms): 926 s on 8 vCPUs (Intel Xeon).", "r²SCAN single points in our DFT code, with a search for lower electronic states (96 atoms): 379 s on 8 vCPUs (Intel Xeon).", "the phases, bands and saddle relaxed again in PBEsol, in our DFT code, with steps from PET-MAD (96 atoms): 439 s on 8 vCPUs (AMD EPYC).", "PBEsol single points in our DFT code, with a search for lower electronic states (96 atoms): 364 s on 8 vCPUs (Intel Xeon).", "the phases, bands and saddle relaxed again in LDA, in our DFT code, with steps from PET-MAD (96 atoms): 791 s on 8 vCPUs (Intel Xeon).", "LDA single points in our DFT code, with a search for lower electronic states (96 atoms): 238 s on 8 vCPUs (Intel Xeon).", "HSE06 single points in our DFT code, with a search for lower electronic states (96 atoms): 1,891 s on 16 vCPUs (AMD EPYC)."]}